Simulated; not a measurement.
{"material": "amorphous Si₂₀Te₈₀", "nominal_atomic_percent": {"Si": 20.0, "Te": 80.0}, "how_its_cells_were_made": "A learned potential (a NEP) cooled 6 melts of about 100 atoms (starting temperature 1200 K) at 0.7 K/ps, under 0.3 GPa, and another, PET-MAD, annealed them. VASP, in r²SCAN+rVV10 without spin, then relaxed each glass's atoms and volume at 0 K. The melts were cooled under a load, which was chosen to bring six trial glasses near their measured densities. So fast a quench leaves more disorder than a real glass has, and the composition may really crystallise or unmix.", "cell": "Number 6 of 6. One cell's values scatter about the glass's.", "atoms_in_the_cell": {"Si": 20, "Te": 80}, "structure": {"method": "A learned potential's quench, last relaxed in r²SCAN+rVV10 by our DFT code.", "cubic_cell_side_angstrom": 15.45, "positions_angstrom": {"Si": [[8.24, 7.31, 14.13], [8.76, 6.18, 4.18], [12.38, 11.11, 2.23], [0.45, 12.21, 7.25], [7.29, 0.54, 9.67], [14.4, 12.73, 13.48], [10.25, 8.44, 6.53], [14.24, 4.6, 12.96], [7.46, 13.68, 9.28], [4.06, 0.2, 0.19], [14.41, 3.62, 9.59], [4.7, 1.57, 3.33], [12.48, 11.18, 5.68], [0.11, 4.91, 0.49], [0.48, 10.62, 11.13], [4.8, 8.51, 15.31], [12.59, 2.45, 10.42], [7.36, 0.25, 6.09], [8.99, 3.49, 11.43], [15.16, 0.51, 8.66]], "Te": [[5.71, 7.23, 6.57], [2.19, 11.05, 5.86], [11.3, 11.41, 15.42], [6.59, 9.17, 13.63], [8.7, 0.58, 3.98], [2.45, 9.04, 11.5], [4.61, 14.65, 13.41], [10.7, 3.91, 9.62], [11.31, 14.58, 13.56], [14.6, 12.27, 2.14], [2.22, 4.54, 5.96], [2.9, 7.26, 5.71], [13.99, 14.96, 14.55], [8.56, 7.32, 8.12], [4.85, 8.86, 8.92], [3.22, 10.59, 15.19], [7.08, 4.81, 10.41], [4.16, 2.67, 15.31], [15.1, 1.53, 6.35], [13.64, 6.23, 14.82], [15.35, 5.82, 3.88], [2.22, 2.05, 3.23], [5.44, 7.98, 2.26], [9.53, 9.94, 11.35], [7.43, 13.27, 6.78], [8.45, 1.74, 7.78], [9.87, 7.3, 12.17], [3.7, 6.37, 14.58], [6.64, 4.93, 4.85], [5.51, 14.93, 2.12], [8.9, 12.47, 0.88], [14.62, 10.78, 15.18], [9.61, 13.13, 10.37], [1.9, 6.27, 1.62], [9.66, 4.08, 13.84], [7.75, 9.84, 9.14], [14.07, 9.38, 12.36], [13.89, 13.24, 6.1], [5.6, 12.29, 14.43], [12.11, 6.77, 6.16], [12.54, 2.69, 12.94], [4.81, 1.05, 9.96], [14.48, 5.83, 10.76], [4.08, 11.54, 8.33], [0.83, 7.74, 13.38], [2.12, 7.78, 8.5], [5.3, 10.55, 3.23], [9.95, 4.98, 6.05], [14.83, 10.56, 8.87], [11.15, 0.8, 5.3], [14.51, 3.62, 2.42], [9.6, 7.97, 0.76], [1.76, 14.55, 0.41], [10.84, 12.06, 3.98], [4.97, 1.08, 5.78], [5.66, 12.44, 10.55], [9.82, 0.35, 0.13], [9.89, 5.55, 2.01], [5.55, 3.73, 2.24], [13.75, 3.82, 7.14], [1.53, 14.22, 8.35], [12.6, 12.17, 11.85], [2.68, 10.96, 2.56], [1.42, 14.92, 3.14], [12.57, 0.16, 3.04], [8.59, 12.87, 13.57], [14.08, 9.33, 4.93], [11.04, 10.56, 7.66], [7.08, 5.11, 14.44], [0.88, 3.54, 13.96], [12.72, 8.63, 2.63], [12.82, 0.06, 9.59], [0.97, 2.22, 10.05], [3.34, 5.51, 9.9], [8.91, 8.72, 4.39], [4.19, 3.93, 7.77], [5.14, 3.26, 11.6], [11.67, 2.1, 1.29], [1.13, 12.82, 12.16], [8.42, 1.09, 11.85]]}}, "density": {"method": "The volume that VASP's r²SCAN+rVV10 gave after the learned potential's quench.", "known_error": "It was about 4% under the measured density in 32 chalcogenide glasses and films.", "g_per_cm3": 4.85}, "thermal_conductivity": {"method": "Calculated by the harmonic theory of Allen and Feldman, in r²SCAN+rVV10 without spin, by our plane-wave PAW DFT code. That relaxed the cell's atoms again at its volume, to 0.003 eV/Å, and found its force constants by perturbation theory, at 300 eV and Γ. They were interpolated to 4×4×4 wavevectors. The long-ranged forces of the Born charges are left out in this cell, where the filled and empty levels at that k-point, which may be a defect's, lie within 0.5 eV, and the levels there are smeared by 0.05 eV. A mode's diffusivity sums its couplings to the others by the heat flux, and we gave that sum's delta function a Gaussian's standard deviation of 0.29 meV, which is four spacings of the lower half of the modes. The modes have Bose–Einstein statistics, and the structure is frozen at every temperature. Anharmonicity, the long free paths of sound waves, any electrons' heat and a film's interfaces are left out.", "known_error": "It usually reads low, and it failed its check on changes. For about 35 chalcogenide glasses and films at room temperature, it gave a median of about 0.75 of the measured value, and 0.6 to 1.15 for eight in ten. Most bulk selenides read about 0.7, as did Ge₂Sb₂Te₅, the best-measured film, while one laboratory's films and two Te-rich glasses mostly read high. It followed the changes among bulk Ge–Ga–Se glasses, but among like tellurides it did worse than assuming none. Other temperatures are unchecked, and many such glasses soften or crystallise below 600 K.", "at_300_k_w_per_m_k": 0.111, "along_x_y_and_z_at_300_k_w_per_m_k": [0.11, 0.106, 0.116], "by_temperature_w_per_m_k": {"100 K": 0.104, "150 K": 0.108, "200 K": 0.11, "250 K": 0.11, "300 K": 0.111, "400 K": 0.111, "500 K": 0.112, "600 K": 0.112}}, "run_times": ["r²SCAN+rVV10 relaxation, perturbation theory and Allen–Feldman sums in our DFT code (100 atoms): 3,020 s on 16 vCPUs (AMD EPYC)."]}